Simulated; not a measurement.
{"series": "A molecule breaks one of a surface atom's bonds (the proton's relay: none; the surface: Si₀.₅Ge₀.₅(100)-(2×1), with one F on each dimer atom; the site: 4; the bond: to *Ge (a back bond); the atom's end groups: F₂; the atom's bonds to the solid: 2; the earlier steps: 1 × F₂)", "what_changes": "the etchant", "about": "These values are gathered from the members' own records, and the series may have further members that aren't given here. A pair of members is compared in the methods that have both. The methods disagree on it if two put it in opposite orders, each by more than any stated margin, and it's otherwise too close to tell if one is within that margin. Signs are counted likewise. A percentage is null where the mean size is within the margin. Agreement between methods doesn't show that they're right.", "quantities": [{"quantity": "the adsorption energy, in eV", "methods_and_checks": [{"for": ["F₂"], "about": "Plane-wave PAW DFT on slabs in the DFT code, with no zero-point terms. A learned potential proposed the structures, r²SCAN+rVV10 converged them, and any other method is a single point on those. Where 17 saddles from the same search were set against experiments, mostly for small molecules on silicon and metals, r²SCAN+rVV10's energy from the gas was off by 0.38 eV on average (70% of their mean size), and too low in 16. Against seven measured activation energies of eliminations from silanes, halodisilanes and germanes in the gas, r²SCAN+rVV10 with zero-point terms was off by 0.18 eV on average (8%), and missed our mark on the changes between like reactions (0.28 eV off, or about 100% of their mean size). On those molecules ωB97M-V (7%) and CCSD(T) (5%) met our marks. The highest step of one atom's removal didn't predict the measured activation energies of eight whole etches of Si and SiO₂, and missed our mark. Three of those, all by halogens or their atoms, had a stage for which no path to a stable product was found, and the other five were off by 0.8 eV on average (about 80%). RPBE has no dispersion term, so can put a state that dispersion binds, as it does a large adsorbed molecule, far too high. The methods' agreement is therefore also counted without it."}, {"for": ["HF"], "about": "Plane-wave PAW DFT on slabs in the DFT code, with no zero-point terms. A learned potential proposed the structures, r²SCAN+rVV10 converged them, and any other method is a single point on those. Where 17 saddles from the same search were set against experiments, mostly for small molecules on silicon and metals, r²SCAN+rVV10's energy from the gas was off by 0.38 eV on average (70% of their mean size), and too low in 16. Against seven measured activation energies of eliminations from silanes, halodisilanes and germanes in the gas, r²SCAN+rVV10 with zero-point terms was off by 0.18 eV on average (8%), and missed our mark on the changes between like reactions (0.28 eV off, or about 100% of their mean size). On those molecules ωB97M-V (7%) and CCSD(T) (5%) met our marks. The highest step of one atom's removal didn't predict the measured activation energies of eight whole etches of Si and SiO₂, and missed our mark. Three of those, all by halogens or their atoms, had a stage for which no path to a stable product was found, and the other five were off by 0.8 eV on average (about 80%). RPBE has no dispersion term, so can put a state that dispersion binds, as it does a large adsorbed molecule, far too high. The methods' agreement is therefore also counted without it. A value “on a cluster” is a hybrid's on the slab, corrected to the named method on a cluster that is cut from it, and so isn't independent of that hybrid's."}], "members": [{"member": "F₂", "note": "Its own record lists a doubt. A search for the etchant's first reaction there has a record of its own.", "r²SCAN+rVV10": -0.23, "HSE06-D3(BJ)": -0.04, "rev-vdW-DF2": -0.14, "RPBE": 0.18}, {"member": "HF", "note": "Its own record lists a doubt.", "r²SCAN+rVV10": -0.52, "CCSD(T) on a cluster": -0.43, "HSE06-D3(BJ)": -0.38, "rev-vdW-DF2": -0.41, "RPBE": -0.01, "ωB97M-V": -0.49}], "agreement": {"margin": 0.03, "all methods but RPBE and CCSD(T) on a cluster": {"on_each_member's_sign": {"agree": 2, "disagree": 0}, "on_each_pair's_order": {"agree": 1, "disagree": 0}}, "all methods": {"on_each_member's_sign": {"agree": 0, "disagree": 1, "too_close_to_tell": 1}, "on_each_pair's_order": {"agree": 1, "disagree": 0}}, "HSE06-D3(BJ) against r²SCAN+rVV10": {"on_each_member's_sign": {"agree": 2, "disagree": 0}, "on_each_pair's_order": {"agree": 1, "disagree": 0}, "mean_difference": 0.165, "mean_absolute_difference_as_percent_of_the_mean_size": 44.0, "mean_absolute_difference_in_changes_between_members_as_percent_of_their_mean_size": 17.2}, "rev-vdW-DF2 against r²SCAN+rVV10": {"on_each_member's_sign": {"agree": 2, "disagree": 0}, "on_each_pair's_order": {"agree": 1, "disagree": 0}, "mean_difference": 0.1, "mean_absolute_difference_as_percent_of_the_mean_size": 26.7, "mean_absolute_difference_in_changes_between_members_as_percent_of_their_mean_size": 6.9}, "RPBE against r²SCAN+rVV10": {"on_each_member's_sign": {"agree": 0, "disagree": 1, "too_close_to_tell": 1}, "on_each_pair's_order": {"agree": 1, "disagree": 0}, "mean_difference": 0.46, "mean_absolute_difference_as_percent_of_the_mean_size": 122.7, "mean_absolute_difference_in_changes_between_members_as_percent_of_their_mean_size": 34.5}}}, {"quantity": "the reaction energy, in eV", "methods_and_checks": [{"for": ["F₂"], "about": "Plane-wave PAW DFT on slabs in the DFT code, with no zero-point terms. A learned potential proposed the structures, r²SCAN+rVV10 converged them, and any other method is a single point on those. Where 17 saddles from the same search were set against experiments, mostly for small molecules on silicon and metals, r²SCAN+rVV10's energy from the gas was off by 0.38 eV on average (70% of their mean size), and too low in 16. Against seven measured activation energies of eliminations from silanes, halodisilanes and germanes in the gas, r²SCAN+rVV10 with zero-point terms was off by 0.18 eV on average (8%), and missed our mark on the changes between like reactions (0.28 eV off, or about 100% of their mean size). On those molecules ωB97M-V (7%) and CCSD(T) (5%) met our marks. The highest step of one atom's removal didn't predict the measured activation energies of eight whole etches of Si and SiO₂, and missed our mark. Three of those, all by halogens or their atoms, had a stage for which no path to a stable product was found, and the other five were off by 0.8 eV on average (about 80%). RPBE has no dispersion term, so can put a state that dispersion binds, as it does a large adsorbed molecule, far too high. The methods' agreement is therefore also counted without it."}, {"for": ["HF"], "about": "Plane-wave PAW DFT on slabs in the DFT code, with no zero-point terms. A learned potential proposed the structures, r²SCAN+rVV10 converged them, and any other method is a single point on those. Where 17 saddles from the same search were set against experiments, mostly for small molecules on silicon and metals, r²SCAN+rVV10's energy from the gas was off by 0.38 eV on average (70% of their mean size), and too low in 16. Against seven measured activation energies of eliminations from silanes, halodisilanes and germanes in the gas, r²SCAN+rVV10 with zero-point terms was off by 0.18 eV on average (8%), and missed our mark on the changes between like reactions (0.28 eV off, or about 100% of their mean size). On those molecules ωB97M-V (7%) and CCSD(T) (5%) met our marks. The highest step of one atom's removal didn't predict the measured activation energies of eight whole etches of Si and SiO₂, and missed our mark. Three of those, all by halogens or their atoms, had a stage for which no path to a stable product was found, and the other five were off by 0.8 eV on average (about 80%). RPBE has no dispersion term, so can put a state that dispersion binds, as it does a large adsorbed molecule, far too high. The methods' agreement is therefore also counted without it. A value “on a cluster” is a hybrid's on the slab, corrected to the named method on a cluster that is cut from it, and so isn't independent of that hybrid's."}], "members": [{"member": "F₂", "note": "Its own record lists a doubt. A search for the etchant's first reaction there has a record of its own. It's to the lowest product found. The first search's product gives -7.06 eV in r²SCAN+rVV10.", "r²SCAN+rVV10": -7.24, "HSE06-D3(BJ)": -6.89, "rev-vdW-DF2": -6.79, "RPBE": -6.13, "ωB97M-V": -7.28}, {"member": "HF", "note": "Its own record lists a doubt.", "r²SCAN+rVV10": -1.17, "CCSD(T) on a cluster": -1.11, "HSE06-D3(BJ)": -0.92, "rev-vdW-DF2": -0.97, "RPBE": -0.63, "ωB97M-V": -1.14}], "agreement": {"margin": 0.03, "all methods but RPBE and CCSD(T) on a cluster": {"on_each_member's_sign": {"agree": 2, "disagree": 0}, "on_each_pair's_order": {"agree": 1, "disagree": 0}}, "all methods": {"on_each_member's_sign": {"agree": 2, "disagree": 0}, "on_each_pair's_order": {"agree": 1, "disagree": 0}}, "HSE06-D3(BJ) against r²SCAN+rVV10": {"on_each_member's_sign": {"agree": 2, "disagree": 0}, "on_each_pair's_order": {"agree": 1, "disagree": 0}, "mean_difference": 0.3, "mean_absolute_difference_as_percent_of_the_mean_size": 7.1, "mean_absolute_difference_in_changes_between_members_as_percent_of_their_mean_size": 1.6}, "rev-vdW-DF2 against r²SCAN+rVV10": {"on_each_member's_sign": {"agree": 2, "disagree": 0}, "on_each_pair's_order": {"agree": 1, "disagree": 0}, "mean_difference": 0.325, "mean_absolute_difference_as_percent_of_the_mean_size": 7.7, "mean_absolute_difference_in_changes_between_members_as_percent_of_their_mean_size": 4.1}, "ωB97M-V against r²SCAN+rVV10": {"on_each_member's_sign": {"agree": 2, "disagree": 0}, "on_each_pair's_order": {"agree": 1, "disagree": 0}, "mean_difference": -0.005, "mean_absolute_difference_as_percent_of_the_mean_size": 0.8, "mean_absolute_difference_in_changes_between_members_as_percent_of_their_mean_size": 1.2}, "RPBE against r²SCAN+rVV10": {"on_each_member's_sign": {"agree": 2, "disagree": 0}, "on_each_pair's_order": {"agree": 1, "disagree": 0}, "mean_difference": 0.825, "mean_absolute_difference_as_percent_of_the_mean_size": 19.6, "mean_absolute_difference_in_changes_between_members_as_percent_of_their_mean_size": 9.4}}}]}